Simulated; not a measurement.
{"material": "monolayer α-In₂Se₃ (tetrahedral In down) on In(101)", "family": "contacts to monolayer semiconductors", "design": {"channel": "tetra-down-In2Se3", "contact": "In", "face": null}, "system": "monolayer α-In₂Se₃ (tetrahedral In down) on In(101)", "channel": "α-In₂Se₃ (tetrahedral In down)", "contact": "In", "contact_structure": "body-centred tetragonal", "contact_face": "(101)", "method": "One unstrained sheet on a slab of the contact, relaxed in r²SCAN+rVV10 by our DFT code, with 0.1 eV of Gaussian smearing, from a structure that the learned potential PET-MAD had chosen and relaxed. The free sheet's HSE06 band edges, with spin–orbit shifts from r²SCAN in VASP, are placed by the electrostatic potential at the sheet's innermost atoms. The values are the cells' weighted mean.", "check_against_measurements": {"summary": "Against published spectra of 18 monolayers on clean conductors (such as those of Bruix et al.), hole barriers were 0.20 eV off (root mean square, and 0.64 at worst), and the change from one channel to another 0.13 eV off, while three monolayer transistors' electron barriers (Xing et al. and Liu et al.) were 0.16 to 0.63 eV under the calculated ones. The change from one contact to another is much less sure: in those spectra it was 0.23 eV off, no better than predicting no change (0.20), and in devices, mostly of thicker flakes that were calculated as one sheet, it was 0.34 eV off against 0.42, a gain that rests on one laboratory's series, with only 5 of 14 large calculated changes measured at half their size or more. One more measured contact gave no result, as its relaxation didn't settle. A later comparison, with one spectrum each of MoSSe, WSSe, PtTe₂, phosphorene, arsenene and PbI₂ (such as that of Sakano et al.), was worse: their hole barriers were 0.38 eV off (0.73 for phosphorene), and a change of channel 0.41 eV, against 0.73 for predicting none. Beyond those, only the dichalcogenides of Mo and W, PtSe₂, InSe and GaSe were compared. The other properties, the metallic compounds and most of the other contacts weren't.", "properties": {"electron barrier": {"bar": "missed, with an error of 0.23 eV in a change of contact in spectra, against 0.20 for predicting no change, though it met the bar in devices and, over all the spectra, for a change of channel", "least_change_taken_as_resolved": "0.45 eV"}, "hole barrier": {"bar": "missed, with an error of 0.23 eV in a change of contact in spectra, against 0.20 for predicting no change, though it met the bar in devices and, over all the spectra, for a change of channel", "least_change_taken_as_resolved": "0.45 eV"}}, "failed": {"a barrier's change between two contacts, against spectra": "an error in a change of 0.23 eV, against a bar of 0.40 and 0.20 for predicting no change, though it beat that against devices"}}, "limits": "This is an ideal, clean and static contact to an undoped sheet, unlike a metal that is evaporated straight onto one. The free sheet's edges are moved rigidly, which leaves out the contact's screening of the gap and the mixing of their states. Barriers read from transistors can be far lower. Only pure Fe, Co and Ni have spin, and no charge density wave is looked for, though a contact's free top layer can relax into one. The sheet can shift one thin slab's work function by up to about 0.3 eV.", "notes": ["its edges are moved with the potential at its middle, so once carriers enter a band that lies on one side, the barriers can be off by about 0.3 eV"], "definitions": "The electron barrier is the sheet's conduction edge less the Fermi level, and the hole barrier the Fermi level less its valence edge. The spacing is between the two facing planes of atoms. The work of separation parts the two without letting either relax.", "free_sheet": {"structure": "α", "lattice_A": [4.028, 4.028], "ionisation_energy_eV": 5.498, "electron_affinity_eV": 3.96}, "values": {"electron_barrier_eV": 0.18, "hole_barrier_eV": 1.358, "work_function_of_slab_underside_eV": 3.957, "vacuum_level_change_on_adding_sheet_eV": 1.564, "rigid_work_of_separation_J_per_m2": 0.333, "spacing_between_outer_planes_A": 3.287}, "cells": [{"contact_thickness": "4 planes", "contact_strains": [0.044, -0.0205], "area_A2": 126.45, "weight": 0.5, "values": {"electron_barrier_eV": 0.183, "hole_barrier_eV": 1.355, "work_function_of_slab_underside_eV": 3.986, "vacuum_level_change_on_adding_sheet_eV": 1.537, "rigid_work_of_separation_J_per_m2": 0.318, "spacing_between_outer_planes_A": 3.334}, "largest_force_eV_per_A": 0.008, "structure_from_learned_potential": {"cell_A": [[12.083, 0.0, 0.0], [-6.042, 10.465, 0.0], [0.0, 0.0, 32.083]], "symbols": ["Se", "In", "Se", "In", "Se", "Se", "In", "Se", "In", "Se", "Se", "In", "Se", "In", "Se", "Se", "In", "Se", "In", "Se", "Se", "In", "Se", "In", "Se", "Se", "In", "Se", "In", "Se", "Se", "In", "Se", "In", "Se", "Se", "In", "Se", "In", "Se", "Se", "In", "Se", "In", "Se", "In", "In", "In", "In", "In", "In", "In", "In", "In", "In", "In", "In", "In", "In", "In", "In", "In", "In", "In", "In", "In", "In", "In", "In", "In", "In", "In", "In", "In", "In", "In", "In", "In", "In", "In", "In", "In", "In", "In", "In", "In", "In", "In", "In", "In", "In", "In", "In", "In", "In", "In", "In"], "positions_A": [[4.351, 6.806, 18.331], [4.347, 9.128, 19.593], [4.353, 9.136, 22.088], [6.365, 7.969, 23.789], [4.352, 6.807, 25.082], [2.337, 10.298, 18.339], [2.331, 12.63, 19.591], [2.34, 12.624, 22.087], [4.351, 11.458, 23.789], [2.338, 10.295, 25.082], [0.322, 13.785, 18.314], [0.325, 16.106, 19.59], [0.326, 16.113, 22.087], [2.336, 14.946, 23.79], [0.324, 13.783, 25.084], [8.378, 6.808, 18.319], [8.39, 9.128, 19.59], [8.382, 9.137, 22.088], [10.393, 7.97, 23.79], [8.38, 6.807, 25.082], [6.366, 10.296, 18.347], [6.366, 12.629, 19.592], [6.366, 12.624, 22.088], [8.38, 11.458, 23.789], [6.366, 10.295, 25.081], [4.351, 13.785, 18.328], [4.351, 16.115, 19.591], [4.353, 16.112, 22.088], [6.366, 14.946, 23.789], [4.352, 13.783, 25.082], [12.408, 6.807, 18.317], [12.401, 9.127, 19.59], [12.41, 9.136, 22.087], [14.421, 7.969, 23.789], [12.408, 6.807, 25.082], [10.397, 10.297, 18.317], [10.394, 12.621, 19.589], [10.395, 12.624, 22.086], [12.406, 11.458, 23.789], [10.394, 10.296, 25.083], [8.38, 13.782, 18.316], [8.37, 16.105, 19.59], [8.381, 16.112, 22.087], [10.393, 14.945, 23.789], [8.38, 13.783, 25.083], [-3.746, 8.205, 14.995], [-1.421, 5.781, 14.991], [-0.49, 8.997, 14.997], [-0.033, 0.148, 14.999], [0.888, 3.37, 14.994], [1.841, 6.591, 14.994], [2.77, 9.8, 14.996], [3.212, 0.954, 15.0], [4.158, 4.182, 15.006], [5.096, 7.404, 14.994], [6.486, 1.744, 15.003], [7.421, 4.981, 15.001], [9.734, 2.552, 14.993], [-3.309, 6.396, 12.299], [-0.985, 3.981, 12.299], [-0.056, 7.201, 12.299], [6.451, 8.811, 12.299], [1.339, 1.566, 12.299], [2.268, 4.786, 12.299], [3.198, 8.006, 12.299], [-2.379, 9.616, 12.299], [4.592, 2.371, 12.299], [5.521, 5.591, 12.299], [0.874, 10.421, 12.299], [7.845, 3.176, 12.299], [10.169, 0.762, 12.299], [9.184, 4.743, 9.696], [-0.576, 2.328, 9.696], [0.354, 5.548, 9.696], [6.86, 7.158, 9.696], [-4.294, 10.378, 9.696], [2.677, 3.133, 9.696], [3.607, 6.353, 9.696], [-1.97, 7.963, 9.696], [5.001, 0.718, 9.696], [5.93, 3.938, 9.696], [1.283, 8.768, 9.696], [8.254, 1.523, 9.696], [4.536, 9.573, 9.696], [9.593, 3.089, 7.0], [-0.167, 0.674, 7.0], [0.763, 3.894, 7.0], [7.269, 5.504, 7.0], [-3.885, 8.724, 7.0], [3.086, 1.48, 7.0], [4.016, 4.699, 7.0], [-1.561, 6.309, 7.0], [-0.632, 9.529, 7.0], [6.34, 2.284, 7.0], [1.692, 7.114, 7.0], [2.622, 10.334, 7.0], [4.945, 7.919, 7.0]]}, "structure_after_dft": {"cell_A": [[12.083, 0.0, 0.0], [-6.042, 10.465, 0.0], [0.0, 0.0, 32.083]], "symbols": ["Se", "In", "Se", "In", "Se", "Se", "In", "Se", "In", "Se", "Se", "In", "Se", "In", "Se", "Se", "In", "Se", "In", "Se", "Se", "In", "Se", "In", "Se", "Se", "In", "Se", "In", "Se", "Se", "In", "Se", "In", "Se", "Se", "In", "Se", "In", "Se", "Se", "In", "Se", "In", "Se", "In", "In", "In", "In", "In", "In", "In", "In", "In", "In", "In", "In", "In", "In", "In", "In", "In", "In", "In", "In", "In", "In", "In", "In", "In", "In", "In", "In", "In", "In", "In", "In", "In", "In", "In", "In", "In", "In", "In", "In", "In", "In", "In", "In", "In", "In", "In", "In", "In", "In", "In", "In"], "positions_A": [[4.355, 6.813, 18.316], [4.356, 9.133, 19.576], [4.356, 9.139, 22.083], [6.369, 7.974, 23.764], [4.355, 6.81, 25.074], [2.343, 10.303, 18.328], [2.342, 12.637, 19.571], [2.345, 12.629, 22.08], [4.356, 11.464, 23.766], [2.34, 10.301, 25.074], [0.332, 13.792, 18.306], [0.332, 16.116, 19.567], [0.329, 16.117, 22.077], [2.342, 14.952, 23.764], [0.326, 13.788, 25.072], [8.387, 6.812, 18.307], [8.397, 9.132, 19.571], [8.385, 9.137, 22.081], [10.397, 7.975, 23.764], [8.383, 6.812, 25.077], [6.373, 10.298, 18.328], [6.376, 12.631, 19.571], [6.371, 12.626, 22.08], [8.385, 11.464, 23.76], [6.371, 10.301, 25.075], [4.36, 13.792, 18.316], [4.357, 16.12, 19.572], [4.356, 16.115, 22.082], [6.371, 14.952, 23.763], [4.356, 13.79, 25.076], [12.411, 6.811, 18.306], [12.406, 9.131, 19.568], [12.411, 9.138, 22.078], [14.424, 7.975, 23.763], [12.411, 6.813, 25.076], [10.4, 10.299, 18.305], [10.403, 12.625, 19.561], [10.399, 12.627, 22.072], [12.411, 11.464, 23.758], [10.398, 10.302, 25.074], [8.386, 13.789, 18.305], [8.378, 16.11, 19.568], [8.382, 16.115, 22.078], [10.398, 14.952, 23.757], [8.386, 13.788, 25.073], [-3.76, 8.359, 14.973], [-1.484, 5.86, 14.97], [-0.507, 9.041, 14.972], [-0.081, 0.303, 14.993], [0.82, 3.495, 14.976], [1.846, 6.659, 14.977], [2.753, 9.84, 14.997], [3.167, 1.097, 14.976], [4.154, 4.284, 14.972], [5.123, 7.528, 14.985], [6.43, 1.774, 14.98], [7.38, 5.064, 14.973], [9.632, 2.61, 14.983], [-3.309, 6.396, 12.319], [-0.985, 3.981, 12.319], [-0.056, 7.201, 12.319], [6.451, 8.811, 12.319], [1.339, 1.566, 12.319], [2.268, 4.786, 12.319], [3.198, 8.006, 12.319], [-2.379, 9.616, 12.319], [4.592, 2.371, 12.319], [5.521, 5.591, 12.319], [0.874, 10.421, 12.319], [7.845, 3.176, 12.319], [10.169, 0.762, 12.319], [9.184, 4.743, 9.712], [-0.576, 2.328, 9.712], [0.354, 5.548, 9.712], [6.86, 7.158, 9.712], [-4.294, 10.378, 9.712], [2.677, 3.133, 9.712], [3.607, 6.353, 9.712], [-1.97, 7.963, 9.712], [5.001, 0.718, 9.712], [5.93, 3.938, 9.712], [1.283, 8.768, 9.712], [8.254, 1.523, 9.712], [4.536, 9.573, 9.712], [9.593, 3.089, 7.063], [-0.167, 0.674, 7.063], [0.763, 3.894, 7.063], [7.269, 5.504, 7.063], [-3.885, 8.724, 7.063], [3.086, 1.48, 7.063], [4.016, 4.699, 7.063], [-1.561, 6.309, 7.063], [-0.632, 9.529, 7.063], [6.34, 2.284, 7.063], [1.692, 7.114, 7.063], [2.622, 10.334, 7.063], [4.945, 7.919, 7.063]]}}, {"contact_thickness": "5 planes", "contact_strains": [0.044, -0.0205], "area_A2": 126.45, "weight": 0.5, "values": {"electron_barrier_eV": 0.177, "hole_barrier_eV": 1.36, "work_function_of_slab_underside_eV": 3.928, "vacuum_level_change_on_adding_sheet_eV": 1.591, "rigid_work_of_separation_J_per_m2": 0.347, "spacing_between_outer_planes_A": 3.24}, "largest_force_eV_per_A": 0.009, "structure_from_learned_potential": {"cell_A": [[12.083, 0.0, 0.0], [-6.042, 10.465, 0.0], [0.0, 0.0, 34.722]], "symbols": ["Se", "In", "Se", "In", "Se", "Se", "In", "Se", "In", "Se", "Se", "In", "Se", "In", "Se", "Se", "In", "Se", "In", "Se", "Se", "In", "Se", "In", "Se", "Se", "In", "Se", "In", "Se", "Se", "In", "Se", "In", "Se", "Se", "In", "Se", "In", "Se", "Se", "In", "Se", "In", "Se", "In", "In", "In", "In", "In", "In", "In", "In", "In", "In", "In", "In", "In", "In", "In", "In", "In", "In", "In", "In", "In", "In", "In", "In", "In", "In", "In", "In", "In", "In", "In", "In", "In", "In", "In", "In", "In", "In", "In", "In", "In", "In", "In", "In", "In", "In", "In", "In", "In", "In", "In", "In", "In", "In", "In", "In", "In", "In", "In", "In", "In", "In", "In", "In", "In"], "positions_A": [[5.117, 4.018, 20.952], [5.112, 6.347, 22.213], [5.124, 6.352, 24.715], [7.136, 5.183, 26.422], [5.124, 4.021, 27.72], [3.1, 7.505, 20.938], [3.095, 9.825, 22.217], [3.11, 9.84, 24.719], [5.122, 8.669, 26.424], [3.108, 7.508, 27.721], [1.093, 10.997, 20.937], [1.097, 13.318, 22.212], [1.096, 13.329, 24.715], [3.107, 12.161, 26.425], [1.095, 10.995, 27.721], [9.149, 4.021, 20.938], [9.14, 6.346, 22.214], [9.152, 6.353, 24.716], [11.161, 5.183, 26.426], [9.148, 4.021, 27.722], [7.13, 7.506, 20.937], [7.124, 9.819, 22.224], [7.139, 9.841, 24.724], [9.148, 8.669, 26.426], [7.135, 7.505, 27.722], [5.12, 10.995, 20.962], [5.103, 13.321, 22.226], [5.124, 13.328, 24.726], [7.135, 12.159, 26.432], [5.12, 10.994, 27.722], [13.17, 4.019, 20.978], [13.165, 6.361, 22.216], [13.178, 6.353, 24.718], [15.192, 5.183, 26.425], [13.177, 4.022, 27.722], [11.153, 7.514, 20.939], [11.172, 9.832, 22.219], [11.166, 9.842, 24.72], [13.177, 8.67, 26.423], [11.163, 7.508, 27.721], [9.144, 10.999, 20.98], [9.149, 13.329, 22.23], [9.152, 13.328, 24.728], [11.165, 12.16, 26.428], [9.151, 10.994, 27.722], [-3.738, 8.277, 17.622], [-1.422, 5.827, 17.642], [-0.496, 9.082, 17.621], [-0.034, 0.21, 17.636], [0.886, 3.413, 17.659], [1.807, 6.65, 17.616], [2.738, 9.875, 17.614], [3.202, 1.018, 17.676], [4.108, 4.25, 17.636], [5.055, 7.484, 17.624], [6.432, 1.841, 17.617], [7.369, 5.06, 17.65], [9.705, 2.597, 17.635], [-3.309, 6.396, 14.932], [-0.985, 3.981, 14.932], [-0.056, 7.201, 14.932], [6.451, 8.811, 14.932], [1.339, 1.566, 14.932], [2.268, 4.786, 14.932], [3.198, 8.006, 14.932], [-2.379, 9.616, 14.932], [4.592, 2.371, 14.932], [5.521, 5.591, 14.932], [0.874, 10.421, 14.932], [7.845, 3.176, 14.932], [10.169, 0.762, 14.932], [9.184, 4.743, 12.302], [-0.576, 2.328, 12.302], [0.354, 5.548, 12.302], [6.86, 7.158, 12.302], [-4.294, 10.378, 12.302], [2.677, 3.133, 12.302], [3.607, 6.353, 12.302], [-1.97, 7.963, 12.302], [5.001, 0.718, 12.302], [5.93, 3.938, 12.302], [1.283, 8.768, 12.302], [8.254, 1.523, 12.302], [4.536, 9.573, 12.302], [9.593, 3.089, 9.692], [-0.167, 0.674, 9.692], [0.763, 3.894, 9.692], [7.269, 5.504, 9.692], [-3.885, 8.724, 9.692], [3.086, 1.48, 9.692], [4.016, 4.699, 9.692], [-1.561, 6.309, 9.692], [-0.632, 9.529, 9.692], [6.34, 2.284, 9.692], [1.692, 7.114, 9.692], [2.622, 10.334, 9.692], [4.945, 7.919, 9.692], [10.002, 1.436, 7.0], [6.284, 9.486, 7.0], [1.172, 2.241, 7.0], [7.678, 3.851, 7.0], [-3.476, 7.071, 7.0], [-2.546, 10.291, 7.0], [4.425, 3.046, 7.0], [-1.152, 4.656, 7.0], [-0.222, 7.876, 7.0], [6.749, 0.631, 7.0], [2.101, 5.461, 7.0], [3.031, 8.681, 7.0], [5.354, 6.266, 7.0]]}, "structure_after_dft": {"cell_A": [[12.083, 0.0, 0.0], [-6.042, 10.465, 0.0], [0.0, 0.0, 34.722]], "symbols": ["Se", "In", "Se", "In", "Se", "Se", "In", "Se", "In", "Se", "Se", "In", "Se", "In", "Se", "Se", "In", "Se", "In", "Se", "Se", "In", "Se", "In", "Se", "Se", "In", "Se", "In", "Se", "Se", "In", "Se", "In", "Se", "Se", "In", "Se", "In", "Se", "Se", "In", "Se", "In", "Se", "In", "In", "In", "In", "In", "In", "In", "In", "In", "In", "In", "In", "In", "In", "In", "In", "In", "In", "In", "In", "In", "In", "In", "In", "In", "In", "In", "In", "In", "In", "In", "In", "In", "In", "In", "In", "In", "In", "In", "In", "In", "In", "In", "In", "In", "In", "In", "In", "In", "In", "In", "In", "In", "In", "In", "In", "In", "In", "In", "In", "In", "In", "In", "In", "In"], "positions_A": [[5.12, 4.019, 20.9], [5.116, 6.346, 22.162], [5.117, 6.35, 24.675], [7.133, 5.188, 26.353], [5.122, 4.025, 27.671], [3.106, 7.506, 20.889], [3.104, 9.826, 22.164], [3.106, 9.837, 24.677], [5.119, 8.675, 26.361], [3.105, 7.513, 27.675], [1.095, 10.993, 20.891], [1.1, 13.317, 22.159], [1.093, 13.324, 24.672], [3.106, 12.164, 26.358], [1.092, 11.002, 27.672], [9.149, 4.017, 20.886], [9.149, 6.343, 22.156], [9.146, 6.351, 24.669], [11.16, 5.189, 26.356], [9.146, 4.026, 27.668], [7.132, 7.506, 20.891], [7.126, 9.822, 22.166], [7.132, 9.838, 24.677], [9.146, 8.675, 26.356], [7.134, 7.511, 27.67], [5.12, 10.993, 20.9], [5.113, 13.321, 22.162], [5.121, 13.327, 24.675], [7.133, 12.165, 26.362], [5.118, 11.002, 27.673], [13.176, 4.019, 20.907], [13.176, 6.354, 22.164], [13.176, 6.352, 24.677], [15.189, 5.188, 26.362], [13.173, 4.026, 27.672], [11.164, 7.507, 20.889], [11.175, 9.826, 22.164], [11.162, 9.838, 24.675], [13.175, 8.676, 26.361], [11.159, 7.512, 27.671], [9.149, 10.994, 20.917], [9.151, 13.325, 22.168], [9.148, 13.327, 24.678], [11.162, 12.164, 26.359], [9.148, 11.0, 27.67], [-3.73, 8.167, 17.657], [-1.448, 5.724, 17.655], [-0.498, 8.989, 17.646], [-0.021, 0.067, 17.667], [0.86, 3.289, 17.674], [1.782, 6.536, 17.648], [2.747, 9.76, 17.646], [3.218, 0.934, 17.674], [4.101, 4.154, 17.665], [5.065, 7.343, 17.65], [6.449, 1.756, 17.651], [7.384, 4.95, 17.651], [9.713, 2.492, 17.656], [-3.309, 6.396, 14.957], [-0.985, 3.981, 14.957], [-0.056, 7.201, 14.957], [6.451, 8.811, 14.957], [1.339, 1.566, 14.957], [2.268, 4.786, 14.957], [3.198, 8.006, 14.957], [-2.379, 9.616, 14.957], [4.592, 2.371, 14.957], [5.521, 5.591, 14.957], [0.874, 10.421, 14.957], [7.845, 3.176, 14.957], [10.169, 0.762, 14.957], [9.184, 4.743, 12.342], [-0.576, 2.328, 12.342], [0.354, 5.548, 12.342], [6.86, 7.158, 12.342], [-4.294, 10.378, 12.342], [2.677, 3.133, 12.342], [3.607, 6.353, 12.342], [-1.97, 7.963, 12.342], [5.001, 0.718, 12.342], [5.93, 3.938, 12.342], [1.283, 8.768, 12.342], [8.254, 1.523, 12.342], [4.536, 9.573, 12.342], [9.593, 3.089, 9.74], [-0.167, 0.674, 9.74], [0.763, 3.894, 9.74], [7.269, 5.504, 9.74], [-3.885, 8.724, 9.74], [3.086, 1.48, 9.74], [4.016, 4.699, 9.74], [-1.561, 6.309, 9.74], [-0.632, 9.529, 9.74], [6.34, 2.284, 9.74], [1.692, 7.114, 9.74], [2.622, 10.334, 9.74], [4.945, 7.919, 9.74], [10.002, 1.436, 7.067], [6.284, 9.486, 7.067], [1.172, 2.241, 7.067], [7.678, 3.851, 7.067], [-3.476, 7.071, 7.067], [-2.546, 10.291, 7.067], [4.425, 3.046, 7.067], [-1.152, 4.656, 7.067], [-0.222, 7.876, 7.067], [6.749, 0.631, 7.067], [2.101, 5.461, 7.067], [3.031, 8.681, 7.067], [5.354, 6.266, 7.067]]}}], "notes_on_the_results": {"notes": ["the sheet is polar, so its ionisation energy and affinity are those of the side that faces the contact; on the free sheet's far side the vacuum level differs from that side's by +1.36 eV, in r²SCAN", "in the slab's own method the sheet's conduction edge lies at +0.01 eV from the Fermi level, so with 0.1 eV of smearing electrons enter that band and hold the Fermi level there; the electron barrier uses HSE06's edge with its spin–orbit shift, which lies at +0.17 eV from that one"]}, "run_times": ["starting structure from the learned potential PET-MAD, 2 runs (97 to 110 atoms): 22 to 25 s each on 16 vCPUs (AMD EPYC).", "r²SCAN+rVV10 relaxation in our DFT code, 2 runs (97 to 110 atoms): 412 to 441 s each on 60 vCPUs (AMD EPYC).", "r²SCAN+rVV10 single point in our DFT code, 2 runs (97 to 110 atoms): 238 to 266 s each on 60 vCPUs (AMD EPYC).", "r²SCAN+rVV10 single points on the whole and its two parts in our DFT code, 2 runs (97 to 110 atoms): 160 to 217 s each on 60 vCPUs (AMD EPYC)."]}